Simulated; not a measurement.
{"formula": "Ba3Er4O9", "space_group": "R32", "property": "orbital make-up of the electronic states", "method": {"name": "r²SCAN, with Löwdin's projections of the states", "program": "our DFT code", "known_error": "In our tests on 61 crystals, our DFT code and VASP agreed within 0.05 eV on a centre and 1 point on a share nine times in ten, but another choice of orbitals often changes a share by 10 to 60% of itself, and typically moves a centre by 0.1 eV, or by 0.3 for an early metal's d and 0.7 for a metal's p."}, "notes": ["Our DFT code projects the states on free atoms' orbitals, made orthogonal by Löwdin's method, and our own script averages over energy, so counts and shares are approximate.", "A shell's centre is the mean energy of the middle 80% of its filled states, over all its element's atoms, and its marks are the means around their 10% and 90% points. Its count includes its share of the bonds, so a formally empty shell has one too.", "What a shell has below the lowest energy that is counted, as in the 2s bands of N, O and F, is left out, so its count can be short.", "Energies are from the valence-band top, and states are counted down to −12 eV, or −17 for Ba 5p. A shell may have gaps between its marks, so its centre is a mean and needn't be a level. Weight in a distant band can pull a mark far out, and the centre too.", "The shares of the highest filled and the lowest empty state are means over any states that are degenerate with them. Those within 0.3 eV can differ, since a flatter band nearby can outweigh that state.", "The rest of the states lies in shells that aren't named, such as most elements' outer s, or in no orbital, as between the atoms. At the lowest empty state it is so large that the named shells are a poor description. Most metals' empty p shells aren't projected on, so their neighbours' counts and shares take in part of that weight.", "The empty d shell of Ba is projected on for the shares, and not for the counts.", "The d shells of Ba and Er are wide enough to take in part of the neighbours' states, so their weight in the filled states can be too high.", "These states are calculated without spin–orbit coupling, which would split Ba 5p.", "The remaining notes are on the crystal's structure and ground state.", "A measured crystal that otherwise matches it is reported with a distortion to a lower symmetry, which the calculated one lacks.", "Er is calculated as trivalent, with its 4f electrons held in the core, so their moment and levels are left out. Its PAW file is pslibrary's, regenerated with an added f projector that was set by agreement with VASP.", "The gap in r²SCAN is usually too narrow, but the 4f levels that are left out, above all Pr's and Tb's, can really lie inside a wide gap, and make the real one narrower still."], "values": {"filled_shells": {"Ba 5p": {"electrons_per_atom": 5.9, "centre_eV": -10.95, "lower_mark_eV": -11.3, "upper_mark_eV": -10.4}, "Er 5d": {"electrons_per_atom": 1.3, "centre_eV": -1.92, "lower_mark_eV": -3.8, "upper_mark_eV": -0.9}, "O 2p": {"electrons_per_atom": 5.1, "centre_eV": -1.27, "lower_mark_eV": -2.5, "upper_mark_eV": -0.3}}, "shares_within_0.3_eV_of_the_valence_band_top_percent": {"O 2p": 94, "Er 5d": 2, "Ba 5d": 1, "the rest": 3}, "shares_within_0.3_eV_of_the_conduction_band_bottom_percent": {"Ba 5d": 46, "Er 5d": 19, "O 2p": 9, "the rest": 25}, "shares_of_the_highest_filled_state_percent": {"O 2p": 96, "Er 5d": 1, "the rest": 3}, "shares_of_the_lowest_empty_state_percent": {"Ba 5d": 19, "Er 5d": 9, "O 2p": 6, "the rest": 65}}, "structure": {"cell": {"a": 6.041, "c": 25.128}, "sites": [["Ba", "3a", 0, 0, 0], ["Ba", "6c", 0, 0, 0.4177], ["Er", "6c", 0, 0, 0.1569], ["Er", "6c", 0, 0, 0.2819], ["O", "9d", 0.5569, 0, 0], ["O", "18f", 0.0132, 0.4536, 0.4438]], "relaxed_in": "r²SCAN", "starting_structure": "a measured one from the Crystallography Open Database"}, "ground_state": {"method": "r²SCAN", "program": "our DFT code", "energy_above_hull_meV_per_atom": 11, "magnetic_order_without_4f_moments": "none"}, "notes_on_the_results": {"notes": ["The highest energy at which Ba 5p holds most of the states is −10.65 eV, and the next band begins 7.60 eV above that.", "The remaining notes are on the crystal's structure and ground state.", "The crystal's relaxation began in space group R3 with 16 atoms in the primitive cell, and ended within 0.03 Å of the higher symmetry of space group R32."]}, "run_times": {"this_property": ["Our DFT code, r²SCAN single point with density of states, 2 runs (16 atoms, 5×5×5 k-mesh, 11×11×11 k-mesh for the density of states): 75 to 80 s each on 16 vCPUs (AMD EPYC).", "Of these, the runs added for the analysis of the shells (methods run: r²SCAN) used 20 vCPU-minutes.", "Of these, the runs added for the analysis of the band edges (methods run: r²SCAN) used 21 vCPU-minutes.", "A calculation may also rest on runs that weren't added for it."]}}